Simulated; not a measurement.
{"material": "amorphous SiO₂/largely crystalline HfO₂ with an oxide layer of 75% Na and 25% Tb", "family": "dipole layers between amorphous silica and largely crystalline hafnia", "design": {"dopant": "Na", "codopant": "Tb", "share": 25}, "added_cations_1e14_per_cm2": {"Na": 5.44, "Tb": 1.81}, "method": "Learned potentials made this structure. NEP89 quenched the two films, and PET-MAD relaxed them, and then, with every mass set to 25 u, melted the middle of the stack at 5000 K, held it at 3200 K for 4.5 ps, cooled it to 1400 K in 9 ps and then to 100 K, and relaxed it. r²SCAN in our DFT code at 500 eV (PAW, Γ point, dipole correction) then relaxed it for up to 12 steps, towards 0.12 eV/Å. Atoms tagged 0 stayed where the potentials put them, and those tagged 2 moved as one body. The undoped stacks' and crystalline oxides' values were calculated beforehand in our DFT code, with the same PAW files. A threshold shift is the vacuum step of a blank, which is the same stack with a layer of HfO₂, less this stack's. The learned potential is poor for open 4f shells, so it melted Y in place of Tb, and only the DFT relaxation tells the two apart. There Tb is trivalent, with its 4f electrons held in the core, so their levels are left out of the gap.", "check_against_measurements": "This method missed its check: for six elements, differences between mean shifts were 0.32 V off, where 0.25 was allowed and predicting no change gives 0.44. That supports a large change's direction, and not its size. The other quantities are unchecked. No measured shift was compared for Na. No measured shift was compared for Tb.", "limits": "There is no silicon channel, gate metal or fixed charge, and the layer was put at the interface by hand. The potentials have no explicit long-range electrostatics. PET-MAD's energies favour large dipoles more than r²SCAN's do, so it probably exaggerates differences between layers. The slab's free faces can set its gap. The melt's height is fixed by an assumed volume for each oxide, which the added thickness mostly repeats.", "note": "This is one small glass. Its step scatters from glass to glass by 0.6 to 1.2 V, depending on the layer, so only the mean of many is a prediction. A state's shares are as our DFT code divides it among the atoms, and another division would give other shares.", "caution": "Some of these results are doubtful; see the notes after them.", "zero_of_the_shifts": "The blank only adds HfO₂ to HfO₂, which should shift nothing, yet its vacuum step lies 0.26 ± 0.05 V from that of the stack with no layer, for an unknown cause. So the zero of these shifts is unsure by about that much, and those from the blank were mostly more negative than the measured ones.", "threshold_shift_of_all_cells_V": {"mean": -1.317, "standard_error": 0.083, "cells": 126, "mean_from_the_stack_with_no_layer": -1.059}, "left_out_of_the_mean_because": "the gap was under 0.2 eV", "r2SCAN": {"vacuum_step_hafnia_less_silica_eV": 1.011, "slab_gap_eV": 0.028, "highest_filled_state_shares": {"O": 0.9, "Si": 0.04, "Hf": 0.04, "Na": 0.01, "Tb": 0.0}, "lowest_empty_state_shares": {"O": 0.41, "Si": 0.58, "Hf": 0.0, "Na": 0.0, "Tb": 0.0}, "threshold_shift_V": -2.939, "largest_force_left_eV_per_angstrom": 0.119, "dopants": {"Na": {"effective_coordination_number": 4.09, "oxygen_bond_angstrom": 2.346, "share_of_its_oxygens_on_Si": 0.45, "share_of_its_oxygens_on_Hf": 0.77}, "Tb": {"effective_coordination_number": 5.57, "oxygen_bond_angstrom": 2.282, "share_of_its_oxygens_on_Si": 0.08, "share_of_its_oxygens_on_Hf": 0.92}}, "Si_O_Si_bridges": 43, "oxygens_on_one_Si": 9, "O_O_bonds": 0}, "structure_from_the_learned_potentials": {"cell_angstrom": [10.5, 10.5, 28.0], "elements": "O O O O Si O O Si Si Si O O Si O O O O Si Si O O O O O Si Si O Si O O O O O Si Si Si O Si Si Si Si O O O O O O Si O O O O O O O O O O Si Si Si O O Si O O Si O O O Si O O O O O Hf O O Hf O O O O Hf O O O O O O O Hf O Hf O Hf O O Hf O O Hf Hf Hf Hf O Hf Hf O O Hf O O Hf O O O O O O Hf Hf O Hf O O O O O Hf Hf Hf O O Hf O Hf O O Hf O O O Na O Tb O O O Na Na Na O Tb Na O Na", "tags": "10110100000110001001000101100101011111111000110110010101111011101001000121111222212212211111221112221112111221121212212121112112121222221221122211111111111111", "positions_angstrom": [[0.431, 7.548, 12.618], [8.428, 9.501, 7.18], [1.342, 2.547, 9.288], [2.089, 8.005, 14.66], [6.46, 1.243, 5.704], [7.362, 7.002, 11.693], [7.334, 5.438, 5.421], [0.918, 10.482, 6.218], [5.293, 10.36, 7.949], [8.407, 6.592, 5.879], [3.147, 2.494, 5.787], [9.241, 5.469, 12.503], [6.613, 8.068, 10.802], [2.041, 4.934, 5.757], [6.105, 4.55, 7.671], [6.341, 0.931, 7.296], [5.276, 0.109, 9.564], [0.314, 2.493, 8.031], [7.405, 8.448, 7.876], [1.608, 10.498, 9.786], [0.814, 1.424, 6.94], [8.409, 8.034, 5.049], [5.873, 8.886, 7.487], [2.906, 6.591, 9.671], [0.693, 5.272, 6.625], [5.09, 1.875, 13.359], [5.925, 1.514, 11.953], [3.574, 0.929, 5.832], [9.287, 2.164, 8.424], [4.92, 4.976, 10.043], [3.861, 0.274, 7.308], [3.984, 0.644, 13.407], [2.281, 0.068, 5.32], [0.612, 9.475, 9.008], [1.078, 8.668, 13.62], [0.303, 5.942, 12.388], [8.017, 7.223, 14.223], [1.307, 6.54, 9.48], [9.116, 1.086, 9.665], [7.864, 6.189, 13.027], [2.4, 0.734, 13.049], [7.872, 6.982, 7.371], [10.147, 10.115, 5.27], [5.003, 0.852, 5.034], [6.545, 9.516, 11.578], [0.649, 8.009, 9.629], [0.218, 3.897, 7.29], [6.278, 0.443, 10.82], [2.167, 1.676, 11.732], [9.927, 5.966, 5.854], [1.153, 6.205, 7.852], [5.119, 7.576, 10.464], [7.592, 0.254, 5.044], [1.995, 9.697, 12.679], [3.555, 4.084, 7.798], [7.62, 1.073, 10.176], [3.773, 6.016, 12.185], [6.876, 4.915, 13.307], [1.237, 1.428, 10.472], [6.264, 4.364, 6.039], [4.125, 6.298, 10.681], [9.644, 10.119, 9.261], [0.731, 5.687, 10.777], [4.898, 4.13, 8.711], [10.137, 1.508, 10.886], [6.743, 2.852, 5.589], [3.355, 4.049, 6.172], [0.982, 5.147, 13.642], [0.94, 9.397, 7.422], [4.732, 4.597, 5.484], [8.635, 9.6, 5.571], [7.469, 8.398, 9.474], [4.543, 9.561, 21.151], [2.7, 9.776, 17.281], [1.686, 1.31, 14.34], [10.122, 5.814, 16.665], [4.896, 5.16, 13.721], [7.312, 0.815, 22.91], [2.014, 9.559, 20.944], [0.772, 2.561, 22.533], [7.312, 7.817, 22.922], [6.082, 0.139, 17.998], [7.312, 4.31, 22.917], [4.868, 4.315, 22.959], [7.28, 0.666, 15.934], [4.868, 7.809, 22.962], [4.547, 2.563, 21.146], [8.716, 7.601, 19.262], [8.53, 0.684, 19.366], [7.214, 6.431, 16.904], [0.806, 7.84, 18.313], [3.241, 8.148, 19.312], [6.017, 2.562, 22.539], [9.79, 9.561, 21.154], [0.808, 4.698, 15.621], [2.408, 5.426, 16.62], [4.03, 4.417, 17.398], [4.87, 0.814, 22.962], [7.263, 6.07, 20.961], [6.015, 9.561, 22.542], [5.718, 4.671, 18.423], [4.695, 8.138, 16.769], [10.267, 0.988, 15.08], [0.767, 6.062, 22.535], [2.065, 2.555, 18.862], [1.571, 9.682, 18.92], [0.716, 1.02, 18.681], [3.429, 7.812, 21.43], [6.011, 6.062, 22.542], [0.591, 3.993, 18.554], [3.252, 4.179, 19.329], [8.676, 7.813, 21.444], [10.43, 9.584, 14.271], [7.262, 9.563, 20.957], [6.952, 6.169, 18.802], [4.546, 6.064, 21.142], [10.124, 4.315, 22.964], [7.451, 2.368, 17.044], [2.065, 7.815, 22.908], [6.119, 8.097, 19.034], [9.792, 6.065, 21.149], [10.277, 5.981, 18.633], [7.715, 9.45, 18.7], [3.296, 0.661, 19.352], [3.432, 4.313, 21.427], [4.836, 4.583, 15.592], [6.286, 9.707, 14.821], [2.018, 2.564, 20.944], [7.788, 9.153, 16.764], [2.065, 4.309, 22.902], [4.587, 9.332, 18.4], [3.434, 0.812, 21.428], [8.68, 4.314, 21.442], [10.125, 0.813, 22.962], [9.794, 2.565, 21.15], [0.77, 9.559, 22.534], [9.36, 0.588, 16.717], [8.682, 0.813, 21.439], [2.065, 0.81, 22.898], [3.203, 2.648, 17.203], [6.517, 7.868, 15.63], [2.016, 6.068, 20.949], [10.123, 7.81, 22.966], [7.267, 2.568, 20.956], [6.083, 2.295, 18.995], [5.276, 7.017, 14.277], [9.329, 2.353, 18.102], [8.525, 1.143, 14.25], [8.62, 4.809, 19.124], [0.005, 2.937, 15.864], [7.903, 2.842, 12.915], [4.296, 8.836, 13.576], [7.062, 4.297, 16.071], [5.96, 1.866, 14.69], [2.528, 7.651, 16.69], [3.564, 0.951, 15.869], [4.392, 3.272, 13.075], [8.259, 9.397, 13.438]]}, "structure_after_r2SCAN": {"cell_angstrom": [10.5, 10.5, 28.0], "elements": "O O O O Si O O Si Si Si O O Si O O O O Si Si O O O O O Si Si O Si O O O O O Si Si Si O Si Si Si Si O O O O O O Si O O O O O O O O O O Si Si Si O O Si O O Si O O O Si O O O O O Hf O O Hf O O O O Hf O O O O O O O Hf O Hf O Hf O O Hf O O Hf Hf Hf Hf O Hf Hf O O Hf O O Hf O O O O O O Hf Hf O Hf O O O O O Hf Hf Hf O O Hf O Hf O O Hf O O O Na O Tb O O O Na Na Na O Tb Na O Na", "tags": "10110100000110001001000101100101011111111000110110010101111011101001000121111222212212211111221112221112111221121212212121112112121222221221122211111111111111", "positions_angstrom": [[0.498, 7.556, 12.518], [8.428, 9.501, 7.18], [1.355, 2.579, 9.264], [2.183, 8.087, 14.502], [6.46, 1.243, 5.704], [7.484, 6.967, 11.576], [7.334, 5.438, 5.421], [0.918, 10.482, 6.218], [5.293, 10.36, 7.949], [8.407, 6.592, 5.879], [3.147, 2.494, 5.787], [9.336, 5.454, 12.441], [6.652, 8.041, 10.785], [2.041, 4.934, 5.757], [6.105, 4.55, 7.671], [6.341, 0.931, 7.296], [5.268, 0.123, 9.553], [0.314, 2.493, 8.031], [7.405, 8.448, 7.876], [1.657, 10.545, 9.737], [0.814, 1.424, 6.94], [8.409, 8.034, 5.049], [5.873, 8.886, 7.487], [2.987, 6.551, 9.566], [0.693, 5.272, 6.625], [5.131, 1.918, 13.254], [5.987, 1.548, 11.863], [3.574, 0.929, 5.832], [9.287, 2.164, 8.424], [4.927, 4.879, 10.08], [3.861, 0.274, 7.308], [4.038, 0.675, 13.274], [2.281, 0.068, 5.32], [0.67, 9.482, 9.017], [1.132, 8.716, 13.483], [0.392, 5.944, 12.347], [8.112, 7.243, 14.111], [1.375, 6.536, 9.462], [9.147, 1.056, 9.65], [7.958, 6.184, 12.944], [2.448, 0.768, 12.956], [7.872, 6.982, 7.371], [10.147, 10.115, 5.27], [5.003, 0.852, 5.034], [6.517, 9.481, 11.564], [0.77, 8.023, 9.635], [0.218, 3.897, 7.29], [6.302, 0.408, 10.799], [2.218, 1.76, 11.672], [9.927, 5.966, 5.854], [1.153, 6.205, 7.852], [5.194, 7.493, 10.394], [7.592, 0.254, 5.044], [2.022, 9.756, 12.52], [3.555, 4.084, 7.798], [7.642, 0.986, 10.111], [3.733, 6.025, 12.131], [6.959, 4.916, 13.205], [1.267, 1.459, 10.445], [6.264, 4.364, 6.039], [4.145, 6.276, 10.648], [9.69, 10.092, 9.262], [0.82, 5.668, 10.735], [4.898, 4.13, 8.711], [10.166, 1.502, 10.861], [6.743, 2.852, 5.589], [3.355, 4.049, 6.172], [1.084, 5.156, 13.588], [0.94, 9.397, 7.422], [4.732, 4.597, 5.484], [8.635, 9.6, 5.571], [7.493, 8.442, 9.462], [4.608, 9.577, 20.959], [2.745, 9.799, 17.107], [1.751, 1.32, 14.265], [10.244, 5.906, 16.506], [4.982, 5.194, 13.619], [7.377, 0.83, 22.718], [2.079, 9.575, 20.753], [0.837, 2.577, 22.341], [7.377, 7.833, 22.73], [6.149, 0.151, 17.8], [7.376, 4.326, 22.725], [4.934, 4.331, 22.767], [7.326, 0.709, 15.812], [4.933, 7.825, 22.77], [4.612, 2.579, 20.954], [8.772, 7.613, 19.062], [8.591, 0.684, 19.174], [7.251, 6.42, 16.732], [0.857, 7.884, 18.169], [3.293, 8.168, 19.105], [6.082, 2.578, 22.347], [9.855, 9.576, 20.962], [0.888, 4.688, 15.564], [2.533, 5.428, 16.452], [4.122, 4.409, 17.247], [4.935, 0.829, 22.77], [7.328, 6.086, 20.77], [6.08, 9.577, 22.351], [5.811, 4.66, 18.281], [4.745, 8.159, 16.569], [10.297, 1.032, 14.943], [0.832, 6.078, 22.343], [2.152, 2.557, 18.676], [1.621, 9.722, 18.749], [0.777, 1.057, 18.487], [3.494, 7.827, 21.238], [6.076, 6.078, 22.351], [0.691, 4.031, 18.306], [3.325, 4.187, 19.136], [8.741, 7.829, 21.252], [10.475, 9.624, 14.119], [7.326, 9.579, 20.766], [7.014, 6.171, 18.648], [4.611, 6.079, 20.951], [10.189, 4.331, 22.772], [7.492, 2.396, 16.901], [2.13, 7.83, 22.717], [6.169, 8.106, 18.842], [9.857, 6.081, 20.958], [10.35, 6.019, 18.494], [7.762, 9.457, 18.54], [3.363, 0.683, 19.15], [3.497, 4.328, 21.235], [4.978, 4.648, 15.46], [6.347, 9.738, 14.684], [2.084, 2.58, 20.753], [7.844, 9.164, 16.575], [2.13, 4.324, 22.71], [4.631, 9.351, 18.224], [3.499, 0.828, 21.236], [8.745, 4.329, 21.25], [10.19, 0.829, 22.77], [9.859, 2.581, 20.958], [0.835, 9.575, 22.342], [9.381, 0.606, 16.559], [8.747, 0.828, 21.247], [2.13, 0.825, 22.706], [3.297, 2.653, 17.014], [6.576, 7.86, 15.504], [2.081, 6.084, 20.757], [10.188, 7.826, 22.774], [7.332, 2.583, 20.764], [6.128, 2.295, 18.836], [5.408, 7.069, 14.034], [9.39, 2.407, 17.986], [8.566, 1.181, 14.096], [8.702, 4.82, 18.922], [-0.029, 2.968, 15.717], [7.973, 2.894, 12.806], [4.3, 8.864, 13.519], [7.185, 4.322, 15.919], [5.985, 1.893, 14.589], [2.557, 7.657, 16.557], [3.64, 0.922, 15.736], [4.452, 3.315, 12.934], [8.332, 9.408, 13.347]]}, "notes_on_the_results": {"known_limit": "Where our DFT code holds a lanthanide's 4f shell in the core, it uses pslibrary's PAW files with an added f projector. That projector was set by agreement with VASP, so a repeat in VASP isn't wholly independent. "}, "run_times": ["melt and quench of 2 cells with the learned potential PET-MAD, 64 runs (158 atoms): 2,491 to 6,196 s each on 4 vCPUs (AMD EPYC, Intel Xeon).", "r²SCAN relaxation in our DFT code, 127 runs (158 atoms): 100 to 1,220 s each on 16 vCPUs (AMD EPYC, Intel Xeon).", "HSE06 single point in our DFT code, 4 runs (158 atoms): 748 to 918 s each on 16 vCPUs (Intel Xeon)."]}